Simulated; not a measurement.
{"formula": "CsSnI3", "space_group": "Pnma", "property": "relaxed structure and ground state", "method": {"name": "BEEF-vdW", "program": "VASP 6.6.1", "in_general": "The crystal is relaxed with density functional theory in VASP, a plane-wave PAW code, using BEEF-vdW, a nonlocal van der Waals functional that was trained on molecules, solids and surfaces, with spin. DFT starts from a learned potential's guess (PET-MAD or PET-OMat) where that lies near the starting structure, and from the starting structure too where the guess goes far. A few collinear magnetic orders are tried wherever a moment survives, and the relaxation keeps the starting symmetry unless such an order lowers it. All this is at 0 K, for perfectly ordered crystals, without zero-point energy, spin–orbit coupling or a Hubbard U. VASP gives the energies, forces and stresses, and our own optimiser moves the atoms and the cell, with the stress corrected for the finite cutoff.", "caveats": ["Spin–orbit coupling, which is left out, may narrow this gap. In our tests on 207 iodides, pooled over methods from PBE and r²SCAN to hybrids and G₀W₀, it took 0.2 eV off the gap in the median, and up to 0.5.", "Two forms have this group. This is the yellow one, and the black perovskite is calculated apart."]}, "values": {"volume_Å3_per_atom": 49.03, "density_g_per_cm3": 4.28, "formation_energy_eV_per_atom": -1.018, "band_gap_eV": 2.19, "least_direct_gap_eV": 2.27, "magnetic_order": "none"}, "structure": {"cell": {"a": 10.941, "b": 4.891, "c": 18.323}, "sites": [["Cs", "4c", 0.0809, 0.25, 0.1705], ["Sn", "4c", 0.34, 0.25, 0.9385], ["I", "4c", 0.2078, 0.25, 0.7916], ["I", "4c", 0.3313, 0.25, 0.501], ["I", "4c", 0.476, 0.25, 0.1121]], "relaxed_in": "BEEF-vdW", "starting_structure": "a measured one from the Crystallography Open Database", "before_relaxation": {"space_group": "Pnma", "cell": {"a": 10.349, "b": 4.763, "c": 17.684}, "sites": [["Cs", "4c", 0.0862, 0.25, 0.1696], ["Sn", "4c", 0.343, 0.25, 0.937], ["I", "4c", 0.204, 0.25, 0.7913], ["I", "4c", 0.3334, 0.25, 0.4993], ["I", "4c", 0.4694, 0.25, 0.1182]]}}, "measured": ["Measured at 300 K: a = 10.349 Å, b = 4.763 Å and c = 17.684 Å (Chung et al., Journal of the American Chemical Society, 2012; COD 4117956). The relaxed volume is 12.5% larger. In the measured cell, the relaxed fractional coordinates put every atom within 0.13 Å of its measured place."], "notes_on_the_results": {"notes": ["Relaxed CsSnI₃: space group Pnma, 20 atoms in the primitive cell, 49.03 Å³ per atom, 4.28 g/cm³", "Neighbours: Cs has 9 I at 4.03 to 4.45 Å. Sn has 6 I at 3.06 to 3.51 Å [SnI₆ octahedron, uneven bonds, angles 84 to 96°]. I1 has 1 Sn at 3.06 Å and 4 Cs (2 at 4.03 and 2 at 4.05 Å). I2 has 2 Sn at 3.29 Å (96° apart) and 3 Cs (2 at 4.07 and 1 at 4.16 Å). I3 has 3 Sn (2 at 3.30 and 1 at 3.51 Å) and 2 Cs at 4.15 and 4.45 Å.", "Formation energy: −1.018 eV per atom, from bcc Cs (space group Im-3m), grey Sn (space group Fd-3m) and solid I₂ (space group Cmce).", "Magnetism: no moments survive from a start with parallel spins.", "Band gap (BEEF-vdW): 2.19 eV, indirect, from a point near k = (0, 0.3, 0) to the zone-boundary point k = (0.5, 0, 0.5). The least direct gap is 2.27 eV, at a point near k = (0.39, 0, 0). Spin–orbit coupling, which is left out, may narrow this gap. In our tests on 207 iodides, pooled over methods from PBE and r²SCAN to hybrids and G₀W₀, it took 0.2 eV off the gap in the median, and up to 0.5. Here k is in the reciprocal axes of the conventional cell."]}, "run_times": {"this_calculation": ["VASP, BEEF-vdW single point (20 atoms, 6 k-points, spin-polarised, light settings): 2.0 min on 32 vCPUs (AMD EPYC).", "The learned potential PET-OMat, finite-difference Hessian to precondition DFT's relaxation, 2 runs (20 atoms): 11 to 12 s each on 4 vCPUs (Intel Xeon).", "VASP, BEEF-vdW relaxation, 2 runs (20 atoms): 7.7 min (6 k-points, 4 steps) and 11 min (30 k-points, 3 steps) on 32 vCPUs (AMD EPYC).", "VASP, BEEF-vdW single point with band energies (20 atoms, 12 k-points, bands at 96 k-points): 26 min on 32 vCPUs (AMD EPYC).", "Together these used 25 vCPU-hours."]}}